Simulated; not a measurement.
{"formula": "Rb3BaZn2F9", "space_group": "P-3m1", "property": "spin–orbit splittings at the band edges", "method": {"name": "r²SCAN with spin–orbit coupling", "program": "dft", "known_error": "In our tests on 11 semiconductors with no atom heavier than tellurium, r²SCAN's split-off energies were typically 5% under the measured ones (in Carrier and Wei, arXiv:cond-mat/0403409), while its gaps are usually too narrow, and its spin splittings have had only one test against measurement (Sakano et al., arXiv:1205.3005)."}, "notes": ["The bands, and so the gap, were made self-consistent with spin–orbit coupling, with no atom moved.", "The crystal has an inversion, which with time reversal keeps every level twofold, so no band's spins are split.", "The remaining notes are on the crystal's structure and ground state.", "The gap of a halide in r²SCAN is typically 25 to 35% too narrow, by our tests."], "structure": {"cell": {"a": 6.026, "c": 8.152}, "sites": [["Rb", "1a", 0, 0, 0], ["Rb", "2d", "1/3", "2/3", 0.2732], ["Ba", "1b", 0, 0, 0.5], ["Zn", "2d", "1/3", "2/3", 0.8532], ["F", "3e", 0.5, 0, 0], ["F", "6i", 0.1768, 0.8232, 0.7119]], "relaxed_in": "r²SCAN", "starting_structure": "a calculated one from the Alexandria database"}, "values": {"r²SCAN_gap_without_the_coupling_eV": 5.14, "r²SCAN_gap_with_the_coupling_eV": 5.14, "valence_top_at": "K", "conduction_bottom_at": "Γ", "valence_spin_splitting_meV": 0, "valence_spin_splitting_coefficient_α_eV_Å": 0, "conduction_spin_splitting_meV": 0, "conduction_spin_splitting_coefficient_α_eV_Å": 0}, "ground_state": {"method": "r²SCAN", "program": "dft", "energy_above_hull_meV_per_atom": 60, "magnetic_order": "none"}, "notes_on_the_results": {"notes": ["Without the coupling, neither edge is a threefold level that lies clear of the other bands, so no split-off energy is given."]}, "run_times": {"this_property": ["r²SCAN+SOC single point with band energies (15 atoms, 36 k-points, with a search for the band edges over many further k-points): 20 s on 16 vCPUs (Intel Xeon)."]}}